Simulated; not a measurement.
{"formula": "RbSnCl3", "space_group": "Pnma", "property": "orbital make-up of the electronic states", "method": {"name": "r²SCAN+rVV10, with Löwdin's projections of the states", "program": "our DFT code", "known_error": "In our tests on 61 crystals, our DFT code and VASP agreed within 0.05 eV on a centre and 1 point on a share nine times in ten, but another choice of orbitals often changes a share by 10 to 60% of itself, and typically moves a centre by 0.1 eV, or by 0.3 for an early metal's d and 0.7 for a metal's p."}, "notes": ["Our DFT code projects the states on free atoms' orbitals, made orthogonal by Löwdin's method, and our own script averages over energy, so counts and shares are approximate.", "A shell's centre is the mean energy of the middle 80% of its filled states, over all its element's atoms, and its marks are the means around their 10% and 90% points. Its count includes its share of the bonds, so a formally empty shell has one too.", "Energies are from the valence-band top, and states are counted down to −17 eV. A shell may have gaps between its marks, so its centre is a mean and needn't be a level. Weight in a distant band can pull a mark far out, and the centre too.", "The shares of the highest filled and the lowest empty state are means over any states that are degenerate with them. Those within 0.3 eV can differ, since a flatter band nearby can outweigh that state.", "The rest of the states lies in shells that aren't named, such as most elements' outer s, or in no orbital, as between the atoms. Most metals' empty p shells aren't projected on, so their neighbours' counts and shares take in part of that weight.", "These states are calculated without spin–orbit coupling, which would split Rb 4p and Sn 5p.", "The remaining notes are on the crystal's structure and ground state.", "The gap of a halide in r²SCAN+rVV10 is typically 25 to 35% too narrow, by our tests."], "values": {"filled_shells": {"Rb 4p": {"electrons_per_atom": 6.0, "centre_eV": -9.48, "lower_mark_eV": -9.6, "upper_mark_eV": -9.4}, "Sn 5s": {"electrons_per_atom": 1.9, "centre_eV": -4.32, "lower_mark_eV": -7.6, "upper_mark_eV": -0.1}, "Sn 5p": {"electrons_per_atom": 1.4, "centre_eV": null, "lower_mark_eV": null, "upper_mark_eV": -1.2}, "Cl 3p": {"electrons_per_atom": 5.5, "centre_eV": -2.22, "lower_mark_eV": -3.9, "upper_mark_eV": -1.1}}, "shares_within_0.3_eV_of_the_valence_band_top_percent": {"Cl 3p": 61, "Sn 5s": 30, "Sn 5p": 7, "the rest": 2}, "shares_within_0.3_eV_of_the_conduction_band_bottom_percent": {"Sn 5p": 72, "Cl 3p": 12, "Sn 5s": 1, "the rest": 15}, "shares_of_the_highest_filled_state_percent": {"Cl 3p": 58, "Sn 5s": 33, "Sn 5p": 8, "the rest": 1}, "shares_of_the_lowest_empty_state_percent": {"Sn 5p": 73, "Cl 3p": 10, "Sn 5s": 1, "the rest": 17}}, "structure": {"cell": {"a": 8.591, "b": 4.228, "c": 15.961}, "sites": [["Rb", "4c", 0.0872, 0.25, 0.1563], ["Sn", "4c", 0.3797, 0.25, 0.9302], ["Cl", "4c", 0.2082, 0.25, 0.8035], ["Cl", "4c", 0.3137, 0.25, 0.4967], ["Cl", "4c", 0.4671, 0.25, 0.15]], "relaxed_in": "r²SCAN+rVV10", "starting_structure": "a calculated one from the Alexandria database"}, "ground_state": {"method": "r²SCAN+rVV10", "program": "our DFT code", "energy_above_hull_meV_per_atom": 1, "magnetic_order": "none"}, "notes_on_the_results": {"notes": ["Part of Sn 5p lies far down, among the s bands, which pull its lower mark down to −14.5 eV, and can pull its centre too, which comes out at −4.57 eV, so neither is given as a value.", "The highest energy at which Rb 4p holds most of the states is −9.41 eV, and the next band begins 3.00 eV above that."]}, "run_times": {"this_property": ["Our DFT code, r²SCAN+rVV10 single point with density of states (20 atoms, 54 k-points, 364-point k-mesh for the density of states): 33 s on 16 vCPUs (AMD EPYC)."]}}